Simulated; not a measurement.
{"formula": "NiS3O9", "space_group": "Cc", "property": "Bader charges", "method": {"name": "r²SCAN+U (U = 2.4 eV on Ni), with Bader's analysis of the density", "program": "our DFT code", "known_error": "In our tests on over 100 crystals, our DFT code's and VASP's mean charges of an element differed by 0.01 e in the median, and by about 0.3 e at most, in perchlorates, where our DFT code's match a calculation with all the electrons."}, "notes": ["Sites are numbered by element in the order of the structure's list, and are given only where an element's atoms differ by 0.05 e or more.", "A Bader charge is not an oxidation state: in a salt it's usually smaller, and in an alloy it also counts how the atoms share the space.", "Our own script averages the atoms' charges, and gives any maximum of the density on a bond between two like atoms of a non-metal or metalloid to those atoms.", "The remaining notes are on the crystal's structure and ground state.", "In our tests on oxides of divalent Mn or Ni, the gap in r²SCAN with a U was mostly too narrow, by up to 1.8 eV.", "r²SCAN+U can choose the wrong magnetic order, or give one to a crystal that really has none."], "caution": "The crystal's structure or ground state is in some doubt; see the notes after the results.", "values": {"mean_charges_e": {"Ni": 1.5, "S": 3.52, "O": -1.34}, "charges_of_unlike_sites_e": {"S1": 4.02, "S2": 2.54, "S3": 3.99, "O1": -1.35, "O2": -1.38, "O3": -1.39, "O4": -1.25, "O5": -1.28, "O6": -1.37, "O7": -1.26, "O8": -1.4, "O9": -1.38}, "mean_basin_volumes_Å3": {"Ni": 8.9, "S": 7.1, "O": 15.9}}, "structure": {"cell": {"a": 13.49, "b": 7.14, "c": 9.301, "beta": 126.18}, "sites": [["Ni", "4a", 0, 0.2507, 0], ["S", "4a", 0.1162, 0.435, 0.81], ["S", "4a", 0.2242, -0.034, 0.8054], ["S", "4a", 0.3537, 0.4674, 0.6361], ["O", "4a", 0.0817, 0.2849, 0.6876], ["O", "4a", 0.061, 0.4341, 0.9056], ["O", "4a", 0.1088, 0.3771, 0.2413], ["O", "4a", 0.1651, 0.0857, 0.1205], ["O", "4a", 0.2625, 0.4004, 0.9569], ["O", "4a", 0.2843, 0.3096, 0.6241], ["O", "4a", 0.3558, 0.0635, 0.4207], ["O", "4a", 0.3892, 0.4, 0.277], ["O", "4a", 0.4547, 0.4273, 0.6246]], "relaxed_in": "r²SCAN+U (U = 2.4 eV on Ni)", "starting_structure": "a calculated one from the Alexandria database"}, "ground_state": {"method": "r²SCAN+U", "program": "our DFT code", "energy_above_hull_meV_per_atom": 43, "magnetic_order": "antiferromagnetic"}, "notes_on_the_results": {"notes": ["The basins leave out 4% of the cell, where the density is under 0.001 electrons per bohr³.", "The remaining notes are on the crystal's structure and ground state.", "The crystal's relaxation moved far from the starting structure."]}, "run_times": {"this_property": ["Our DFT code, r²SCAN+U single point with Bader charges (26 atoms, 120 k-points, spin-polarised): 2.3 min on 16 vCPUs (AMD EPYC)."]}}